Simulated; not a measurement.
{"material": "amorphous Sn₆₁Ga₁₈In₁₂Zn₉ oxide", "family": "amorphous oxide semiconductors", "design": {"base": "Sn", "second": "Zn", "second_percent": 9, "third": "In", "third_percent": 12, "fourth": "Ga", "fourth_percent": 18}, "nominal_atomic_percent": {"Ga": 6.52, "In": 4.35, "O": 63.77, "Sn": 22.1, "Zn": 3.26}, "method": "One cell of this glass, which learned potentials quenched from the melt and DFT then relaxed. One cell's values scatter about the glass's. Springs kept the hot anions from pairing. So fast a quench leaves more disorder than a real glass has, and the composition may really crystallise or unmix. VASP then calculated the cells in r²SCAN+rVV10 at one k-point, without spin. A cell counts as relaxed if no force is over 0.15 eV/Å. A learned potential proposes how the ions follow a strain or a field, and directions in which it slides are pinned. That can leave one cell's modulus a fifth too high. The moduli are Voigt's averages, an upper bound. Neighbours are counted within 1.32 times the cation's usual distance to its three nearest anions, and their means are over the cations. The mean bond length averages each kind of bond's median. The formation energy is from the elements' crystals and molecules, whose runs had their own cutoff and k-meshes, with no correction. The electrons' responses are plain r²SCAN's. ε∞ is from our DFT code, by perturbation theory on a 3×3×3 mesh, with the cells as VASP had relaxed them. The ions' part of κ is VASP's, with Born charges from a finite field at one k-point. The spectrum is VASP's, of independent electrons on a 3×3×3 mesh, with the empty bands raised by HSE06's shift. Tauc's line is fitted where α is 30,000 to 200,000 per cm, and no gap is given where it ends well below the cells' lowest transitions. The index is at 633 nm, from our DFT code's ε∞, with that spectrum's dispersion.", "check_against_measurements": {"summary": "Against measurements on dense films and bulk glasses of oxides and oxynitrides, this method's mean error, and its root-mean-square error in a change, were: density 1% low and 5% (45 cases); Young's modulus 18% low and 21% (29 cases); index 1% high and 3% (34 cases); dielectric constant κ 3% low and 37% (76 cases); Tauc gap 13% low and 23% (31 cases, and 1 with no value). Over amorphous materials of all sorts, they were 1% high and 2% for 50 bond lengths, and 1% high and 13% for 53 coordination numbers. No formation energy or thermal conductivity was compared. Those cases had ε∞ from VASP's finite field at one k-point, so the index and κ with our DFT code's ε∞ haven't been compared with measurements.", "properties": {"density": {"bar": "met", "least_change_taken_as_resolved": "12%"}, "Young's modulus": {"bar": "missed, with an error in a change of 21% (23% among films), against a bar of 11% and 64% for predicting no change", "least_change_taken_as_resolved": "26%"}, "refractive index": {"bar": "missed, with an error in a change of 4.1% among films, against a bar of 3.5% and 19% for predicting no change", "least_change_taken_as_resolved": "7%"}, "dielectric constant κ": {"bar": "missed, with an error in a change of 37% (45% among films), against a bar of 15% and 90% for predicting no change", "least_change_taken_as_resolved": "57%"}, "mean bond length": {"bar": "missed, with an error in a change of 2.7% among films, against a bar of 2% and 22% for predicting no change", "least_change_taken_as_resolved": "4%"}, "mean coordination number": {"bar": "missed, with an error in a change of 13% (15% among films), against a bar of 10% and 69% for predicting no change", "least_change_taken_as_resolved": "17%"}}}, "atoms_in_the_cell": {"Ga": 6, "In": 4, "O": 63, "Sn": 22, "Zn": 4}, "density_g_per_cm3": 6.333, "youngs_modulus_gpa": 131.879, "mean_coordination": 5.5, "mean_bond_length_angstrom": 2.044, "formation_energy_ev_per_atom": -1.777, "static_dielectric_constant": 14.158, "refractive_index": 2.111, "bulk_modulus_gpa": 112.856, "shear_modulus_gpa": 50.519, "electronic_dielectric_constant": 4.224, "hse06_gap_between_levels_at_gamma_ev": 2.136, "failures": [], "structure_from_the_learned_potential": {"cubic_cell_side_angstrom": 10.785, "positions_angstrom": {"Ga": [[8.947, 0.357, 9.97], [5.972, 1.415, 0.501], [0.451, 9.861, 7.801], [7.631, 4.538, 2.013], [7.798, 10.138, 2.022], [2.978, 2.822, 0.815]], "In": [[7.911, 4.635, 5.56], [0.736, 8.85, 10.744], [10.207, 4.389, 0.582], [0.862, 1.902, 9.336]], "O": [[5.985, 5.497, 1.778], [2.24, 1.832, 2.162], [10.515, 8.498, 4.209], [2.865, 7.453, 6.607], [5.18, 8.636, 5.194], [1.436, 10.181, 1.423], [4.825, 1.841, 8.21], [4.224, 2.632, 4.073], [8.713, 1.587, 4.863], [3.678, 4.129, 6.445], [2.578, 8.162, 4.214], [9.358, 0.025, 2.68], [0.781, 2.718, 7.411], [1.733, 0.099, 8.598], [8.615, 4.281, 3.567], [4.866, 6.658, 7.92], [6.411, 3.206, 2.647], [10.515, 2.987, 2.275], [0.674, 0.647, 3.975], [8.572, 6.629, 4.526], [9.762, 4.461, 9.177], [0.331, 6.254, 10.674], [4.875, 2.994, 0.422], [6.539, 4.872, 9.388], [7.55, 6.153, 6.862], [4.417, 9.914, 7.402], [3.498, 5.946, 10.298], [6.585, 0.709, 2.265], [7.877, 9.878, 0.177], [5.913, 0.85, 5.509], [4.922, 0.065, 10.633], [1.368, 9.483, 6.195], [8.627, 6.093, 1.446], [9.499, 1.771, 8.756], [0.272, 5.702, 2.539], [10.383, 1.208, 0.173], [6.25, 7.462, 10.431], [7.353, 1.544, 10.06], [1.085, 8.004, 8.84], [8.273, 3.637, 0.52], [1.474, 3.227, 4.691], [1.556, 5.557, 8.065], [2.732, 1.739, 10.145], [6.197, 3.508, 5.213], [5.258, 6.099, 4.301], [8.078, 9.546, 5.123], [9.937, 3.984, 5.801], [4.65, 8.612, 1.996], [10.086, 9.781, 9.303], [9.889, 8.376, 1.238], [10.104, 0.199, 6.626], [3.433, 4.613, 1.936], [3.432, 8.874, 9.714], [10.251, 7.423, 6.893], [7.88, 3.157, 7.285], [1.512, 3.922, 0.278], [8.687, 7.056, 9.349], [7.526, 8.342, 2.423], [7.237, 8.645, 7.559], [3.416, 10.572, 3.776], [2.03, 7.7, 1.314], [1.037, 5.645, 5.139], [3.083, 1.061, 5.995]], "Sn": [[8.011, 3.337, 9.28], [4.693, 2.369, 6.327], [8.43, 7.849, 6.111], [5.164, 4.986, 0.058], [8.138, 7.813, 0.359], [1.993, 5.775, 1.012], [9.784, 10.525, 4.664], [10.667, 4.181, 3.887], [1.113, 7.59, 5.499], [1.713, 4.247, 6.504], [6.842, 1.833, 4.052], [2.812, 9.132, 2.495], [10.546, 6.321, 8.718], [9.622, 2.194, 6.754], [6.737, 6.872, 8.535], [4.907, 4.391, 3.401], [3.028, 7.222, 8.618], [3.74, 0.288, 8.97], [3.407, 9.673, 5.668], [9.579, 7.236, 2.888], [2.509, 1.585, 4.141], [0.302, 1.044, 1.997]], "Zn": [[4.605, 6.761, 5.961], [6.225, 9.9, 6.404], [4.942, 8.895, 0.128], [5.737, 7.871, 3.411]]}}, "structure_relaxed_by_dft": {"cubic_cell_side_angstrom": 10.766, "positions_angstrom": {"Ga": [[8.915, 0.343, 9.944], [5.951, 1.427, 0.51], [0.444, 9.825, 7.784], [7.608, 4.522, 2.005], [7.768, 10.114, 2.023], [2.975, 2.841, 0.82]], "In": [[7.886, 4.62, 5.548], [0.744, 8.875, 10.715], [10.176, 4.382, 0.571], [0.863, 1.917, 9.326]], "O": [[5.957, 5.497, 1.773], [2.238, 1.831, 2.158], [10.498, 8.498, 4.194], [2.865, 7.443, 6.594], [5.185, 8.615, 5.2], [1.439, 10.174, 1.434], [4.827, 1.841, 8.21], [4.224, 2.618, 4.064], [8.692, 1.577, 4.856], [3.68, 4.129, 6.444], [2.58, 8.116, 4.185], [9.335, 0.034, 2.668], [0.787, 2.704, 7.39], [1.71, 0.084, 8.621], [8.596, 4.266, 3.558], [4.863, 6.632, 7.916], [6.385, 3.194, 2.635], [10.498, 2.995, 2.265], [0.67, 0.663, 3.976], [8.576, 6.611, 4.513], [9.735, 4.455, 9.135], [0.32, 6.242, 10.654], [4.874, 3.029, 0.417], [6.544, 4.858, 9.348], [7.556, 6.14, 6.85], [4.409, 9.895, 7.406], [3.476, 5.926, 10.283], [6.546, 0.701, 2.269], [7.833, 9.84, 0.171], [5.905, 0.844, 5.506], [4.91, 0.064, 10.625], [1.375, 9.477, 6.169], [8.62, 6.069, 1.43], [9.481, 1.766, 8.735], [0.288, 5.709, 2.549], [10.366, 1.189, 0.167], [6.23, 7.406, 10.422], [7.327, 1.525, 10.031], [1.081, 7.995, 8.819], [8.246, 3.617, 0.506], [1.486, 3.236, 4.671], [1.557, 5.546, 8.05], [2.742, 1.763, 10.113], [6.18, 3.496, 5.21], [5.272, 6.076, 4.304], [8.059, 9.531, 5.099], [9.913, 3.971, 5.794], [4.66, 8.598, 1.997], [10.04, 9.741, 9.281], [9.885, 8.367, 1.228], [10.075, 0.182, 6.612], [3.373, 4.603, 1.983], [3.426, 8.853, 9.706], [10.236, 7.434, 6.878], [7.847, 3.133, 7.26], [1.497, 3.92, 0.26], [8.674, 7.045, 9.327], [7.522, 8.307, 2.425], [7.23, 8.632, 7.549], [3.414, 10.548, 3.78], [2.033, 7.695, 1.3], [1.019, 5.638, 5.148], [3.079, 1.07, 6.001]], "Sn": [[7.993, 3.316, 9.25], [4.698, 2.367, 6.327], [8.415, 7.839, 6.089], [5.177, 5.02, 0.026], [8.128, 7.79, 0.358], [1.974, 5.77, 1.026], [9.773, 10.501, 4.647], [10.646, 4.181, 3.884], [1.118, 7.583, 5.475], [1.716, 4.237, 6.493], [6.825, 1.827, 4.044], [2.82, 9.117, 2.487], [10.528, 6.313, 8.7], [9.603, 2.181, 6.736], [6.736, 6.861, 8.511], [4.883, 4.385, 3.392], [3.022, 7.209, 8.604], [3.728, 0.288, 8.964], [3.415, 9.653, 5.667], [9.571, 7.226, 2.873], [2.511, 1.581, 4.139], [0.3, 1.054, 1.995]], "Zn": [[4.604, 6.732, 5.957], [6.231, 9.897, 6.412], [4.951, 8.876, 0.128], [5.741, 7.856, 3.418]]}}, "run_times": ["r²SCAN response to a field in our DFT code, 4 runs (97 to 102 atoms): 27 to 43 s each on one H100."]}